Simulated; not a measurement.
{"formula": "Sr3CrTi2O9", "space_group": "C2/m", "property": "lattice thermal conductivity", "of": {"temperature_K": 300}, "method": {"name": "harmonic phonons by finite displacements in r²SCAN+U", "program": "Our DFT code for the forces and phonopy 4.13 for the interpolation, with our own scripts for the force constants and sums", "known_error": "In our tests of r²SCAN, 11 of 136 crystals with a measured structure had an imaginary mode, and in 7 crystals whose lowest mode was at 20i to 73i cm⁻¹, VASP's lay within 9 cm⁻¹ of it."}, "notes": ["Its magnetic state has less symmetry than its space group, as has any distortion that comes with it, which can split modes, and where it makes two kinds of one named point, the softer is listed.", "Wavevectors q are in the reciprocal axes of the conventional cell.", "The remaining notes are on the crystal's structure and ground state.", "r²SCAN+U can choose the wrong magnetic order, or give one to a crystal that really has none.", "With a U, an order of the d orbitals can distort a crystal far more than it really does."], "caution": "Some of these results are doubtful; see the notes after them.", "structure": {"cell": {"a": 9.539, "b": 5.468, "c": 6.722, "beta": 90.55}, "sites": [["Sr", "2a", 0, 0, 0], ["Sr", "4i", 0.3333, 0, 0.665], ["Cr", "2c", 0, 0, 0.5], ["Ti", "4i", 0.3323, 0, 0.1692], ["O", "2b", 0, 0.5, 0], ["O", "4e", 0.25, 0.25, 0], ["O", "4i", 0.1693, 0, 0.3355], ["O", "8j", 0.0796, 0.2449, 0.6638]], "relaxed_in": "r²SCAN+U (U = 1 eV on Cr and 1.4 eV on Ti)", "starting_structure": "a calculated one from the Alexandria database"}, "values": {"conductivity_W_per_m_K": null}, "ground_state": {"method": "r²SCAN+U", "program": "our DFT code", "energy_above_hull_meV_per_atom": 10, "magnetic_order": "antiferromagnetic"}, "notes_on_the_results": {"notes": ["No conductivity was calculated, since the Boltzmann equation needs every phonon to be real.", "There are imaginary modes at 1 of the 8 wavevectors that were calculated. The lowest calculated mode is 34i cm⁻¹ at q = (0, 0, 1/2). It has 100% of its kinetic energy on O. O moves furthest. So the crystal would distort at 0 K, unless zero-point motion prevents it. Heat can make such a structure stable, which harmonic phonons can't show.", "Its d or f orbitals are ordered, and how its modes split depends on which of their states the search found.", "The remaining notes are on the crystal's structure and ground state.", "The crystal's relaxation began in space group P-3m1 with 15 atoms in the primitive cell, and didn't keep that symmetry.", "In our tests on oxides of tetravalent or pentavalent Cr, so narrow a gap in r²SCAN with a U was typically a quarter of HSE06's. So it may be several times too narrow, though the only one that we could set against measurement was too wide."]}, "run_times": {"this_property": ["Our DFT code, r²SCAN+U single point, 232 runs (spin-polarised): from 2.0 min (30 atoms, 192 k-points) to 11 min (60 atoms, 96 k-points) on 16 vCPUs, summing to 19 h.", "Our DFT code, PBEsol+U single point, 6 runs (30 atoms, spin-polarised): from 21 s (36 k-points) to 62 s (144 k-points) on 16 vCPUs (AMD EPYC), summing to 3.2 min.", "Our DFT code, PBEsol+U search for the lowest filling of the orbitals (30 atoms, 8 k-points, spin-polarised, light settings): 2.2 min on 4 vCPUs (AMD EPYC).", "Our DFT code, PBEsol+U relaxation, 2 runs (30 atoms, spin-polarised): 54 s (120 k-points, 2 steps) and 1.7 min (64 k-points, 12 steps) on 16 vCPUs (AMD EPYC).", "Our DFT code, PBEsol+U single point with band energies, 2 runs (30 atoms, 120 k-points, spin-polarised): 64 s (bands at 59 k-points) and 1.8 min (bands at 214 k-points) on 16 vCPUs (AMD EPYC).", "Our DFT code, PBEsol+U DFPT permittivity and Born charges with their ground state (30 atoms, 120 k-points, further k-points of its own for the field's response, spin-polarised): 26 min on 16 vCPUs (AMD EPYC).", "phonopy, phonon spectrum and thermal properties from given force constants (15 atoms): 8 s on 4 vCPUs (AMD EPYC).", "phonopy, phonon density of states from given force constants (15 atoms): 4 s on 4 vCPUs (AMD EPYC).", "Together these used 311 vCPU-hours."]}}